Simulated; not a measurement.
{"formula": "C6H4Cl3CsN2O3", "space_group": "P2_1/m", "property": "surface energy and band edges", "of": {"face": "(0 1 0)", "termination": "O, with H at 0.35 Å beneath it as cut"}, "method": {"name": "r²SCAN+rVV10 on a slab, with HSE06 for the band edges that are marked so", "program": "dft", "known_error": "In our tests on ten faces, ionisation energies were on average 0.4 eV off in HSE06 and 0.8 in r²SCAN, and up to 1.1 and 1.7 too low (MgO), and seven faces' affinities 0.3 and 0.4 eV off on average, and up to 0.9 and 1.2; the surface energy is untested."}, "notes": ["The cut breaks 2.5 Cs–Cl (3.64 Å) and 2.5 Cs–O (3.09 Å) bonds per nm², besides 2.5 H···O (1.87 Å) hydrogen bonds, for the two new faces together.", "The slab is bare and stoichiometric. A learned potential (PET-OMat) chose its cut and starting positions, from which r²SCAN+rVV10 relaxed it, with its middle held. A reconstruction may have been missed.", "The remaining notes are on the crystal's structure and ground state.", "The gap in r²SCAN+rVV10 is typically 20 to 30% too narrow, by our tests."], "caution": "Some of these results are doubtful; see the notes after them.", "structure": {"cell": {"a": 7.035, "b": 6.582, "c": 11.632, "beta": 102.79}, "sites": [["Cs", "2e", 0.2187, 0.25, 0.1242], ["C", "2e", 0.1309, 0.25, 0.8295], ["C", "2e", 0.2061, 0.25, 0.5296], ["C", "2e", 0.2324, 0.25, 0.7279], ["C", "2e", 0.4066, 0.25, 0.5409], ["C", "2e", 0.4327, 0.25, 0.7486], ["C", "2e", 0.5293, 0.25, 0.6549], ["O", "2e", 0.6716, 0.25, 0.1727], ["O", "4f", 0.0914, 0.0799, 0.8674], ["N", "2e", 0.1189, 0.25, 0.6193], ["N", "2e", 0.7237, 0.25, 0.6745], ["H", "2e", 0.801, 0.25, 0.6107], ["H", "2e", 0.8007, 0.25, 0.7585], ["H", "4f", 0.2481, 0.6326, 0.8364], ["Cl", "2e", 0.0499, 0.25, 0.3919], ["Cl", "2e", 0.5156, 0.25, 0.422], ["Cl", "2e", 0.5674, 0.25, 0.8937]], "relaxed_in": "r²SCAN+rVV10", "starting_structure": "a measured one from the Crystallography Open Database", "slab": {"atoms": 114, "thickness_A": 19.7, "surface_cell": {"a": 7.03, "b": 11.63, "gamma": 102.8}}}, "values": {"surface_energy_J_per_m2": 0.19, "ionisation_energy_eV": 5.89, "electron_affinity_eV": 2.22, "ionisation_energy_hse06_eV": 6.34, "electron_affinity_hse06_eV": 1.88, "gap_at_face_eV": 3.67, "tensile_surface_stress_averaged_over_directions_N_per_m": -0.1, "outer_atoms_move_out_from_slab_middle_A": {"O": -0.3}}, "ground_state": {"method": "r²SCAN+rVV10", "program": "dft", "energy_above_hull_meV_per_atom": 229, "magnetic_order": "none"}, "notes_on_the_results": {"notes": ["Relaxing moves H atoms by up to 1.9 Å, so the values are of a face that has rearranged, and may no longer end as it was cut."]}, "run_times": {"this_property": ["The learned potential PET-OMat, first guess at the structure, which DFT may not use (38 atoms): 18 s on 4 vCPUs (AMD EPYC).", "The learned potential PET-OMat, screening and relaxations of candidate slabs, 4 runs: from 5.8 min (at most 128 atoms, 1 face) to 28 min (at most 128 atoms, 12 faces) on 16 vCPUs (AMD EPYC), summing to 54 min.", "r²SCAN+rVV10 relaxation in a fixed cell, 6 runs (cell with vacuum): from 24 s (38 atoms, 9 k-points, 9 steps) to 2.6 min (190 atoms, 4 k-points, 9 steps) on 16 vCPUs (AMD EPYC), summing to 8.0 min.", "r²SCAN+rVV10 single point, 11 runs: from 9 s (38 atoms, 24 k-points) to 77 s (190 atoms, 6 k-points, cell with vacuum) on 16 vCPUs (AMD EPYC), summing to 4.6 min.", "r²SCAN+rVV10 single point (38 atoms, 4 k-points, cell with vacuum): 22 s on 4 vCPUs (AMD EPYC).", "r²SCAN+rVV10 single point with band energies, 4 runs: from 7 s (38 atoms, 18 k-points, bands at 1 k-point) to 2.7 min (190 atoms, 6 k-points, bands at 14 k-points, cell with vacuum) on 16 vCPUs (AMD EPYC), summing to 4.5 min.", "r²SCAN+rVV10 single point with band energies (38 atoms, 12 k-points, bands at 1 k-point): 16 s on 4 vCPUs (AMD EPYC).", "HSE06 single point with band energies (38 atoms, 12 k-points, bands at 2 k-points): 23 s on 16 vCPUs (AMD EPYC).", "HSE06 single point, 3 runs (4 k-points, cell with vacuum): from 27 s (38 atoms) to 3.2 min (114 atoms) on 16 vCPUs (AMD EPYC), summing to 5.0 min.", "Together these used 20 vCPU-hours.", "These runs were for 3 cuts of its faces together."]}}